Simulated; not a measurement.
{"formula": "BaNb2N4", "space_group": "Cc", "property": "band gap", "method": {"name": "HSE06, without phonons or spin–orbit coupling, but for the values that name the coupling", "program": "dft", "known_error": "In our tests on 150 semiconductors to which it gave 1 to 4 eV, HSE06 missed the measured gap by 0.3 eV on average, and was up to about 1 eV too narrow in ionic ones."}, "notes": ["HSE06's band edges were sought on its k-mesh, at points where the ground state's bands lie at or near their edges, and where its own levels pointed to a narrower gap. So a place that symmetry doesn't fix is usually taken from those bands, and is only rough.", "Coordinates of k are in the reciprocal axes of the conventional cell."], "caution": "The crystal's structure or ground state is in some doubt; see the notes after the results.", "values": {"band_gap_eV": 3.17, "gap_type": "indirect", "valence_top_at": "Γ", "conduction_bottom_at": "near k = (0.04, 0, 0.43)", "least_direct_gap_eV": 3.28, "least_direct_gap_at": "Γ", "band_gap_with_spin_orbit_eV": 3.16}, "structure": {"cell": {"a": 8.488, "b": 13.974, "c": 6.138, "beta": 131.95}, "sites": [["Ba", "4a", 0, 0.1119, 0], ["Nb", "4a", 0.0862, 0.434, 0.7218], ["Nb", "4a", 0.2708, 0.2239, 0.7625], ["N", "4a", 0.0292, 0.2394, 0.3504], ["N", "4a", 0.197, 0.4816, 0.5495], ["N", "4a", 0.2236, 0.3169, 0.9425], ["N", "4a", 0.2859, 0.0954, 0.912]], "relaxed_in": "r²SCAN", "starting_structure": "a calculated one from the Alexandria database"}, "ground_state": {"method": "r²SCAN", "program": "dft", "energy_above_hull_meV_per_atom": 39, "band_gap_eV": 2.51, "magnetic_order": "none"}, "notes_on_the_results": {"notes": ["The gap with spin–orbit coupling is HSE06's, less the 0.01 eV that the coupling takes from the gap in r²SCAN on this structure.", "The remaining notes are on the crystal's structure and ground state.", "The crystal lies 39 meV per atom above another structure of this formula, one from the Materials Project in space group Pa-3."]}, "run_times": {"this_property": ["HSE06 single point with band energies (14 atoms, 45 k-points, bands at 7 k-points): 29 s on 16 vCPUs (AMD EPYC).", "r²SCAN+SOC single point with band energies (14 atoms, 36 k-points, with a search for the band edges over many further k-points): 52 s on 16 vCPUs (AMD EPYC).", "Together these used 22 vCPU-minutes.", "Of these, the runs added for a study of the band edges with spin–orbit coupling (methods run: r²SCAN+SOC) used 14 vCPU-minutes.", "A calculation may also rest on runs that weren't added for it."]}}